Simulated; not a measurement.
{"formula": "Eu7Cl2F12", "space_group": "P-6", "property": "relaxed structure and formation energy", "method": {"name": "r²SCAN", "program": "dft", "known_error": "On oxides and halides in our tests, it missed measured formation enthalpies by 0.07 eV per atom and volumes by 1% on average. Its competing phases and elements may have used one too. Put on one zero, their energies agreed within 0.13 meV per atom in nine of ten, but about one magnetic run in fifty ended in another state."}, "notes": ["A learned potential took the relaxation's first steps, and DFT finished it. No distortion of lower symmetry was looked for, except any that an order of spins or orbitals brings, so the crystal may be unstable against one.", "The hull is built from a list of measured and predicted phases of these elements, in the same method. Most of those were relaxed by a learned potential and then loosely by DFT, which in a few left the potential's cell as it was.", "A label such as Eu1 counts that element's sites, in the structure's order.", "The formation energy is relative to distorted bcc Eu (antiferromagnetic in r²SCAN), Cl₂ molecules and F₂ molecules.", "Our list of phases has no other structure of this formula, so none was compared.", "r²SCAN can make the volume of a compound of divalent Eu 5% too small.", "r²SCAN can choose the wrong magnetic order, or give one to a crystal that really has none."], "caution": "Some of these results are doubtful; see the notes after them.", "structure": {"cell": {"a": 9.98, "c": 3.894}, "sites": [["Eu", "1a", 0, 0, 0], ["Eu", "3j", 0.4104, 0.1119, 0], ["Eu", "3k", 0.1148, 0.7119, 0.5], ["Cl", "1c", "1/3", "2/3", 0], ["Cl", "1f", "2/3", "1/3", 0.5], ["F", "3j", 0.1192, 0.2762, 0], ["F", "3j", 0.4303, 0.3688, 0], ["F", "3k", 0.0479, 0.4353, 0.5], ["F", "3k", 0.2153, 0.1203, 0.5]], "relaxed_in": "r²SCAN", "before_relaxation": {"source": "a calculated one from the Materials Project", "space_group": "P-6", "cell": {"a": 9.977, "c": 3.89}, "sites": [["Eu", "1a", 0, 0, 0], ["Eu", "3j", 0.4109, 0.1121, 0], ["Eu", "3k", 0.1152, 0.7122, 0.5], ["Cl", "1c", "1/3", "2/3", 0], ["Cl", "1f", "2/3", "1/3", 0.5], ["F", "3j", 0.119, 0.2766, 0], ["F", "3j", 0.4301, 0.3683, 0], ["F", "3k", 0.048, 0.4359, 0.5], ["F", "3k", 0.2156, 0.1203, 0.5]]}}, "values": {"formation_energy_eV_per_atom": -3.932, "energy_above_hull_meV_per_atom": 0, "cohesive_energy_eV_per_atom": 5.29, "band_gap_eV": 0.86, "gap_is_direct": true, "least_direct_gap_eV": 0.86, "density_g_per_cm3": 6.74, "volume_Å3_per_atom": 16.0, "magnetic_order": "ferromagnetic", "kind_of_order_is_decided_in_this_method": false, "net_moment_μB_per_formula_unit": 49.0, "dimensions_of_bonding": 3, "is_polar": false, "nearest_neighbours_Å": {"Eu–F": 2.39, "Eu–Cl": 3.09}, "neighbours": {"Eu1": "9 F (3 at 2.39 and 6 at 2.70 Å) [EuF₉ tricapped trigonal prism]", "Eu2": "7 F at 2.43 to 2.78 Å and 2 Cl at 3.09 Å", "Eu3": "7 F at 2.47 to 2.57 Å and 2 Cl at 3.12 Å", "Cl1": "6 Eu at 3.12 Å", "Cl2": "6 Eu at 3.09 Å", "F1": "4 Eu (1 at 2.39, 1 at 2.43 and 2 at 2.47 Å)", "F2 and F3": "4 Eu at 2.45 to 2.57 Å", "F4": "5 Eu (1 at 2.54, 2 at 2.70 and 2 at 2.78 Å)"}, "shortest_distances_of_other_pairs_Å": {"Eu–Eu": 3.67}, "lowest_mixture_of_other_formulas": [{"formula": "Eu12Cl5F19", "space_group": "P-62m", "share_of_atoms": 0.686, "formation_energy_eV_per_atom": -3.851, "structure_is_by_analogy": true}, {"formula": "EuF2", "space_group": "Fm-3m", "share_of_atoms": 0.314, "formation_energy_eV_per_atom": -4.09, "structure_is_from": "the Materials Project"}], "energy_above_that_mixture_meV_per_atom": -6}, "notes_on_the_results": {"notes": ["Through its 9 F, Eu1 shares faces with 5 Eu, edges with 6 Eu, and corners with 6 Eu. Through its 2 Cl and 7 F, Eu2 shares faces with 5 Eu, edges with 6 Eu, and corners with 6 Eu. Through its 2 Cl and 7 F, Eu3 shares faces with 4 Eu, edges with 8 Eu, and corners with 4 Eu.", "The relaxed crystal is itself among the listed phases, one from the Materials Project, and the Materials Project or the COD lists a sample in its space group.", "The magnetic order is undecided, since the lowest states are too close to rank with confidence.", "The gap depends on the order: in r²SCAN and on the same k-points, another state, with a net moment of 7.0 μB per formula unit, has a gap that is 0.14 eV wider.", "The band gap is direct, at Γ. Both edges of the gap belong to the majority spin. The valence bands are as high at K, to within 0.01 eV. r²SCAN puts europium's filled 4f states too high, so the real gap may be much wider than r²SCAN's."]}, "run_times": {"relaxation_and_ground_state": ["r²SCAN single point, 5 runs (21 atoms, spin-polarised): from 49 s (72 k-points, light settings) to 76 s (54 k-points) on 4 vCPUs (AMD EPYC), summing to 5.1 min.", "r²SCAN single point, 30 runs (spin-polarised): from 20 s (21 atoms, 128 k-points, light settings) to 2.6 min (42 atoms, 80 k-points) on 16 vCPUs (AMD EPYC), summing to 18 min.", "r²SCAN relaxation (21 atoms, 72 k-points, spin-polarised, 5 steps): 26 s on 16 vCPUs (AMD EPYC).", "r²SCAN single point with band energies, 2 runs (21 atoms, 160 k-points, spin-polarised): 36 s (bands at 16 k-points) and 58 s (bands at 64 k-points) on 16 vCPUs (AMD EPYC).", "Together these used 5.6 vCPU-hours."]}}